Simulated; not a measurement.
{"formula": "InTiPSe5", "space_group": "C2/m", "property": "spin–orbit splittings at the band edges", "method": {"name": "r²SCAN with spin–orbit coupling", "program": "dft", "known_error": "In our tests on 11 semiconductors with no atom heavier than tellurium, r²SCAN's split-off energies were typically 5% under the measured ones (in Carrier and Wei, arXiv:cond-mat/0403409), while its gaps are usually too narrow, and its spin splittings have had only one test against measurement (Sakano et al., arXiv:1205.3005)."}, "notes": ["The bands, and so the gap, were made self-consistent with spin–orbit coupling, with no atom moved.", "The crystal has an inversion, which with time reversal keeps every level twofold, so no band's spins are split.", "Coordinates of k are in the reciprocal axes of the conventional cell."], "caution": "The crystal's structure or ground state is in some doubt; see the notes after the results.", "structure": {"cell": {"a": 18.548, "b": 7.235, "c": 6.534, "beta": 100.62}, "sites": [["In", "4i", 0.2023, 0, 0.2139], ["Ti", "4g", 0, 0.228, 0], ["P", "4i", 0.3615, 0, 0.7632], ["Se", "4i", 0.0681, 0, 0.8356], ["Se", "4i", 0.2446, 0, 0.7063], ["Se", "4i", 0.4128, 0, 0.1032], ["Se", "8j", 0.0859, 0.2556, 0.3557]], "relaxed_in": "r²SCAN+rVV10", "starting_structure": "a calculated one from the Open Quantum Materials Database"}, "values": {"r²SCAN_gap_without_the_coupling_eV": 0.33, "r²SCAN_gap_with_the_coupling_eV": 0.32, "valence_top_at": "near k = (0, 0.32, 0.5)", "conduction_bottom_at": "near k = (0.67, 0, −0.04)", "valence_spin_splitting_meV": 0, "valence_spin_splitting_coefficient_α_eV_Å": 0, "conduction_spin_splitting_meV": 0, "conduction_spin_splitting_coefficient_α_eV_Å": 0}, "ground_state": {"method": "r²SCAN+rVV10", "program": "dft", "energy_above_hull_meV_per_atom": 135, "magnetic_order": "none"}, "notes_on_the_results": {"notes": ["Without the coupling, neither edge is a threefold level that lies clear of the other bands, so no split-off energy is given.", "The remaining notes are on the crystal's structure and ground state.", "The crystal's strongest bonds, judged by their lengths, formed layers before its relaxation, and now form a three-dimensional network.", "In r²SCAN+rVV10, a gap as narrow as this crystal's is often half the real one, or less."]}, "run_times": {"this_property": ["r²SCAN single point (16 atoms, 24 k-points): 8 s on 4 vCPUs (Intel Xeon).", "r²SCAN single point (16 atoms, 96 k-points): 11 s on 16 vCPUs (AMD EPYC).", "r²SCAN single point with band energies, 2 runs (16 atoms, 60 k-points): 13 s (bands at 29 k-points) and 16 s (bands at 102 k-points) on 16 vCPUs (AMD EPYC).", "r²SCAN+SOC single point with band energies (16 atoms, 48 k-points, with a search for the band edges over many further k-points): 42 s on 16 vCPUs (AMD EPYC).", "Together these used 22 vCPU-minutes."]}}